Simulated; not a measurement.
{"formula": "CuMn5(PO4)6", "space_group": "P1", "property": "Bader charges", "method": {"name": "r²SCAN+U (U = 3 eV on Cu and 1.7 eV on Mn), with Bader's analysis of the density", "program": "our DFT code", "known_error": "In our tests on over 100 crystals, our DFT code's and VASP's mean charges of an element differed by 0.01 e in the median, and by about 0.3 e at most, in perchlorates, where our DFT code's match a calculation with all the electrons."}, "notes": ["Sites are numbered by element in the order of the structure's list, and are given only where an element's atoms differ by 0.05 e or more.", "A Bader charge is not an oxidation state: in a salt it's usually smaller, and in an alloy it also counts how the atoms share the space.", "Our own script averages the atoms' charges, and gives any maximum of the density on a bond between two like atoms of a non-metal or metalloid to those atoms.", "The remaining notes are on the crystal's structure and ground state.", "In our tests on ten oxides and oxychlorides of divalent Cu, the gap in r²SCAN with a U missed measured ones by 0.4 eV on average, and was from 1.0 too narrow to 0.4 too wide.", "r²SCAN+U can choose the wrong magnetic order, or give one to a crystal that really has none.", "Where Cu is beyond divalent, the gap and the moments can be false: r²SCAN with a U gave both to LaCuO₃, whose films are paramagnetic metals (Wang et al., arXiv:2504.07369, 2025).", "With a U, an order of the d orbitals can distort a crystal far more than it really does."], "caution": "The crystal's structure or ground state is in some doubt; see the notes after the results.", "values": {"mean_charges_e": {"Cu": 1.42, "Mn": 1.94, "P": 3.89, "O": -1.44}, "charges_of_unlike_sites_e": {"Mn1": 2.14, "Mn2": 2.13, "Mn3": 1.65, "Mn4": 1.66, "Mn5": 2.15, "O1": -1.49, "O2": -1.51, "O3": -1.43, "O4": -1.41, "O5": -1.42, "O6": -1.4, "O7": -1.42, "O8": -1.51, "O9": -1.4, "O10": -1.43, "O11": -1.41, "O12": -1.41, "O13": -1.41, "O14": -1.41, "O15": -1.41, "O16": -1.41, "O17": -1.52, "O18": -1.42, "O19": -1.42, "O20": -1.41, "O21": -1.43, "O22": -1.4, "O23": -1.52, "O24": -1.49}, "mean_basin_volumes_Å3": {"Cu": 8.7, "Mn": 8.5, "P": 2.8, "O": 14.6}}, "structure": {"cell": {"a": 8.356, "b": 8.398, "c": 8.402, "alpha": 90.8, "beta": 119.77, "gamma": 119.09}, "sites": [["Cu", "1a", 0, 0, 0], ["Mn", "1a", 0.424, 0.6379, 0.2189], ["Mn", "1a", 0.4295, 0.1419, 0.7208], ["Mn", "1a", 0.7186, 0.0749, 0.3699], ["Mn", "1a", 0.7201, 0.5796, 0.8688], ["Mn", "1a", 0.9981, 0.5028, 0.5066], ["P", "1a", 0.2104, 0.3181, 0.8167], ["P", "1a", 0.2163, 0.8197, 0.9019], ["P", "1a", 0.4901, 0.8153, 0.6059], ["P", "1a", 0.5001, 0.3134, 0.4049], ["P", "1a", 0.9215, 0.8135, 0.3304], ["P", "1a", 0.9219, 0.3175, 0.111], ["O", "1a", 0.023, 0.8047, 0.8943], ["O", "1a", 0.0488, 0.1329, 0.8176], ["O", "1a", 0.0709, 0.3296, 0.6118], ["O", "1a", 0.1183, 0.6349, 0.7545], ["O", "1a", 0.1379, 0.0026, 0.4932], ["O", "1a", 0.1398, 0.5039, 0.1653], ["O", "1a", 0.2455, 0.6524, 0.5083], ["O", "1a", 0.307, 0.1251, 0.2469], ["O", "1a", 0.3396, 0.5015, 0.9859], ["O", "1a", 0.3589, 0.0035, 0.8753], ["O", "1a", 0.3864, 0.8305, 0.1073], ["O", "1a", 0.407, 0.3281, 0.8268], ["O", "1a", 0.511, 0.4946, 0.3633], ["O", "1a", 0.5149, 0.3321, 0.5984], ["O", "1a", 0.5315, 0.013, 0.6616], ["O", "1a", 0.539, 0.8266, 0.4479], ["O", "1a", 0.64, 0.7789, 0.7736], ["O", "1a", 0.7128, 0.3194, 0.4587], ["O", "1a", 0.73, 0.8321, 0.2961], ["O", "1a", 0.7425, 0.3294, 0.9311], ["O", "1a", 0.8709, 0.321, 0.2663], ["O", "1a", 0.8823, 0.6373, 0.3955], ["O", "1a", 0.9042, 0.78, 0.1441], ["O", "1a", 0.9084, 0.1348, 0.0789]], "relaxed_in": "r²SCAN+U (U = 3 eV on Cu and 1.7 eV on Mn)", "starting_structure": "a calculated one from the Materials Project"}, "ground_state": {"method": "r²SCAN+U", "program": "our DFT code", "energy_above_hull_meV_per_atom": 72, "magnetic_order": "ferrimagnetic", "kind_of_order_is_decided_in_this_method": false}, "notes_on_the_results": {"notes": ["The remaining notes are on the crystal's structure and ground state.", "The crystal's relaxation moved far from the starting structure.", "The crystal's relaxation began in space group R3 with 36 atoms in the primitive cell, and didn't keep that symmetry.", "The magnetic order is undecided, since the lowest states are too close to rank with confidence."]}, "run_times": {"this_property": ["Our DFT code, r²SCAN+U single point with Bader charges (36 atoms, 144 k-points, spin-polarised): 3.6 min on 16 vCPUs (AMD EPYC)."]}}